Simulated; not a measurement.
{"formula": "Yb2Pd6In13", "space_group": "C2/m", "property": "relaxed structure and formation energy", "method": {"name": "r²SCAN", "program": "dft", "known_error": "On alloys and other crystals with few anions or none in our tests, it missed measured formation enthalpies by 0.05 eV per atom and volumes by 1.5% on average. Its competing phases and elements may have used any of our builds. Put on one zero, their energies agreed within 0.13 meV per atom in nine of ten, but about one magnetic run in fifty ended in another state."}, "notes": ["A learned potential took the relaxation's first steps, and DFT finished it. No distortion of lower symmetry was looked for, except any that an order of spins or orbitals brings, so the crystal may be unstable against one.", "The values with spin–orbit coupling rest on a further run, with no atom moved. All the others leave it out.", "The hull is built from a list of measured and predicted phases of these elements, in the same method. Most of those were relaxed by a learned potential and then loosely by DFT, which in a few left the potential's cell as it was.", "In our tests the cohesive energies of 22 transition metals missed by 0.4 eV per atom on average, and a compound carries its elements' errors in proportion.", "The states at the Fermi level are averaged over about 0.1 eV.", "A label such as Pd1 counts that element's sites, in the structure's order.", "The formation energy is relative to fcc Yb, fcc Pd (ferromagnetic in r²SCAN, unlike the real metal; the moments lower that metal by about 10 meV per Pd atom) and tetragonal In.", "Our list of phases has no other structure of this formula, so none was compared.", "r²SCAN binds trivalent Yb too weakly, by about 0.6 eV for each Yb atom beyond its usual error, and divalent YbCl₂ by 0.4, in our tests against measurement. It also puts Yb's filled 4f levels too high, which narrows the gap of a compound of divalent Yb or closes it."], "caution": "Some of these results are doubtful; see the notes after them.", "values": {"formation_energy_eV_per_atom": -0.56, "energy_above_hull_meV_per_atom": 10, "cohesive_energy_eV_per_atom": 3.41, "band_gap_eV": 0.0, "states_at_fermi_level_per_eV_per_atom": 0.34, "unenhanced_sommerfeld_coefficient_mJ_per_K2_per_mol_of_atoms": 0.81, "density_g_per_cm3": 9.4, "volume_Å3_per_atom": 20.84, "magnetic_order": "none", "formation_energy_with_spin_orbit_eV_per_atom": -0.56, "band_gap_with_spin_orbit_eV": 0.0, "states_at_fermi_level_with_spin_orbit_per_eV_per_atom": 0.58, "dimensions_of_bonding": 3, "is_polar": false, "nearest_neighbours_Å": {"Pd–In": 2.67, "Yb–In": 3.23}, "neighbours": {"Yb": "11 In at 3.23 to 3.48 Å and 4 Pd (2 at 3.29 and 2 at 3.33 Å)", "Pd1": "9 In at 2.67 to 3.00 Å and 1 Pd at 3.13 Å", "Pd2": "7 In at 2.73 to 2.83 Å, 1 Pd at 3.13 Å and 2 Yb at 3.29 Å", "Pd3": "7 In at 2.75 to 2.84 Å and 2 Yb at 3.33 Å", "In1": "2 Pd at 2.67 Å (180° apart), 8 In (4 at 3.13 and 4 at 3.16 Å) and 2 Yb at 3.43 Å [cuboctahedron]", "In2": "4 Pd (1 at 2.73, 2 at 2.77 and 1 at 2.92 Å), 5 In (4 at 3.11 and 1 at 3.25 Å) and 1 Yb at 3.45 Å", "In3": "4 Pd (2 at 2.78, 1 at 2.83 and 1 at 2.84 Å), 5 In (4 at 3.20 and 1 at 3.25 Å) and 3 Yb (2 at 3.23 and 1 at 3.43 Å)", "In4": "5 Pd (2 at 2.81, 2 at 2.83 and 1 at 3.00 Å), 5 In at 3.13 to 3.34 Å and 1 Yb at 3.48 Å", "In5 and In7": "3 Pd at 2.73 to 2.91 Å, 7 In at 3.11 to 3.34 Å and 2 Yb at 3.29 Å [distorted cuboctahedron]", "In6": "3 Pd at 2.79 Å, 6 In at 2.99 to 3.28 Å and 1 Yb at 3.41 Å"}, "lowest_mixture_of_other_formulas": [{"formula": "Pd2In3", "space_group": "P-3m1", "share_of_atoms": 0.476, "formation_energy_eV_per_atom": -0.556, "structure_is_from": "the Materials Project"}, {"formula": "YbPdIn5", "space_group": "P4/mmm", "share_of_atoms": 0.333, "formation_energy_eV_per_atom": -0.502, "structure_is_from": "OQMD"}, {"formula": "YbPdIn2", "space_group": "Cmcm", "share_of_atoms": 0.191, "formation_energy_eV_per_atom": -0.726, "structure_is_from": "the Materials Project"}], "energy_above_that_mixture_meV_per_atom": 10}, "measured": ["Measured at an unlisted temperature: a = 16.770 Å, b = 4.382 Å, c = 13.397 Å and β = 118.53° (Solid State Sciences 4, 10, 2002; COD 1536954). The relaxed volume is 1.2% larger. In the measured cell, the relaxed fractional coordinates put every atom within 0.02 Å of its measured place.", "Measured: volume 20.59 Å³/atom (diffraction)."], "structure": {"cell": {"a": 16.915, "b": 4.387, "c": 13.451, "beta": 118.73}, "sites": [["Yb", "4i", 0.1773, 0, 0.2715], ["Pd", "4i", 0.1156, 0, 0.9176], ["Pd", "4i", 0.181, 0, 0.7361], ["Pd", "4i", 0.3869, 0, 0.5953], ["In", "2a", 0, 0, 0], ["In", "4i", 0.0012, 0, 0.6722], ["In", "4i", 0.2021, 0, 0.54], ["In", "4i", 0.2987, 0, 0.1235], ["In", "4i", 0.3473, 0, 0.9238], ["In", "4i", 0.4069, 0, 0.4016], ["In", "4i", 0.4882, 0, 0.8274]], "relaxed_in": "r²SCAN", "before_relaxation": {"source": "a measured one from the Crystallography Open Database", "space_group": "C2/m", "cell": {"a": 16.77, "b": 4.382, "c": 13.397, "beta": 118.53}, "sites": [["Yb", "4i", 0.1773, 0, 0.2721], ["Pd", "4i", 0.1162, 0, 0.9177], ["Pd", "4i", 0.181, 0, 0.7363], ["Pd", "4i", 0.3879, 0, 0.5952], ["In", "2a", 0, 0, 0], ["In", "4i", 0.001, 0, 0.6715], ["In", "4i", 0.2009, 0, 0.5392], ["In", "4i", 0.2994, 0, 0.1245], ["In", "4i", 0.3471, 0, 0.9243], ["In", "4i", 0.4076, 0, 0.4009], ["In", "4i", 0.4894, 0, 0.8276]]}}, "notes_on_the_results": {"notes": ["The relaxed crystal is itself among the listed phases, one from the Materials Project, and the Materials Project or the COD lists a sample in its space group.", "No lower state came from starting with parallel or opposed spins.", "Spin–orbit coupling's change in the states at the Fermi level is so large that it may come from a sharp peak in the density of states, and is then unreliable."]}, "run_times": {"relaxation_and_ground_state": ["The learned potential PET-MAD, first guess at the structure, which DFT may not use (21 atoms): 10 s on 4 vCPUs (AMD EPYC).", "r²SCAN single point, 15 runs: from 14 s (21 atoms, 36 k-points, spin-polarised) to 1.9 min (42 atoms, 60 k-points, spin-polarised, light settings) on 16 vCPUs, summing to 9.8 min.", "r²SCAN relaxation, 2 runs (21 atoms): 34 s (108 k-points, 5 steps) and 45 s (225 k-points, 4 steps) on 16 vCPUs (AMD EPYC).", "r²SCAN single point with band energies (21 atoms, 108 k-points, bands at 157 k-points): 58 s on 16 vCPUs (AMD EPYC).", "r²SCAN single point with density of states (21 atoms, 54 k-points, 432-point k-mesh for the density of states): 33 s on 16 vCPUs (AMD EPYC).", "r²SCAN+SOC single point with density of states (21 atoms, 54 k-points, 432-point k-mesh for the density of states): 1.9 min on 16 vCPUs (AMD EPYC).", "Together these used 3.9 vCPU-hours."]}}